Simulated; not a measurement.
{"formula": "K2CN2", "space_group": "C2/m", "property": "elastic stiffness", "method": {"name": "r²SCAN, from the stresses under strains of about 1% with the atoms relaxed, at 0 K", "program": "dft", "known_error": "In our tests of r²SCAN on semiconductors and insulators without moments, the bulk modulus was typically 6% from the measured one (167 crystals), and the shear modulus 4%, mostly too high (57)."}, "notes": ["The constants are the independent ones, in Voigt's notation, with x along a and y in the plane of a and b.", "The first three moduli are a polycrystal's, as Hill's means of Reuss's and Voigt's bounds, and they give the sound speeds and the Debye temperature. The hydrostatic bulk modulus is a single crystal's, in the limit of zero pressure. The minimum conductivity is Cahill's estimate of what vibrations alone would carry in the same solid fully disordered, at high temperature, and isn't the crystal's.", "An elastically stable crystal can still have unstable vibrations.", "The remaining notes are on the crystal's structure and ground state.", "The gap in r²SCAN is typically 20 to 30% too narrow, by our tests."], "caution": "Some of these results are doubtful; see the notes after them.", "values": {"bulk_modulus_GPa": 34.2, "shear_modulus_GPa": 14.2, "young_modulus_GPa": 37.4, "poisson_ratio": 0.32, "elastically_stable": true, "elastic_constants_GPa": {"C11": 65.2, "C12": 12.4, "C13": 27.4, "C22": 65.3, "C23": 14.9, "C33": 71.7, "C44": 6.8, "C55": 14.9, "C66": 12.6, "C15": -3.2, "C25": 0.7, "C35": 9.7, "C46": -3.2}, "density_g_per_cm3": 2.19, "hydrostatic_bulk_modulus_GPa": 33.9, "bulk_modulus_bounds_GPa": [33.9, 34.6], "shear_modulus_bounds_GPa": [11.7, 16.7], "universal_anisotropy_index": 2.1, "bulk_over_shear_modulus": 2.41, "young_moduli_along_x_y_z_GPa": [50.6, 61.4, 50.7], "linear_compressibilities_along_x_y_z_per_TPa": [9.35, 11.6, 8.51], "longitudinal_sound_speed_km_per_s": 4.93, "transverse_sound_speed_km_per_s": 2.55, "mean_sound_speed_km_per_s": 2.85, "debye_temperature_K": 324, "minimum_lattice_thermal_conductivity_W_per_m_K": 0.81}, "structure": {"cell": {"a": 5.784, "b": 5.686, "c": 5.74, "beta": 108.41}, "sites": [["K", "4i", 0.3239, 0, 0.7127], ["C", "2a", 0, 0, 0], ["N", "4i", 0.1606, 0, 0.2021]], "relaxed_in": "r²SCAN", "starting_structure": "a calculated one from the Materials Project"}, "ground_state": {"method": "r²SCAN", "program": "dft", "energy_above_hull_meV_per_atom": 0, "magnetic_order": "none"}, "notes_on_the_results": {"notes": ["The crystal is so anisotropic that its polycrystal's shear modulus, and what follows from that, is only a rough guide.", "The remaining notes are on the crystal's structure and ground state.", "Learned potentials relaxed some other structures of this formula and put them higher, and DFT didn't calculate them, so one may still be lower."]}, "run_times": {"this_property": ["r²SCAN relaxation in a fixed cell for the elastic constants, 5 runs (5 atoms, 192 k-points): from 7 s (3 steps) to 11 s (4 steps) on 4 vCPUs (AMD EPYC), summing to 45 s.", "r²SCAN relaxation in a fixed cell for the elastic constants, 4 runs (5 atoms, 192 k-points): from 6 s to 9 s (both of those: 4 steps) on 16 vCPUs (AMD EPYC), summing to 29 s.", "Together these used 11 vCPU-minutes."]}}